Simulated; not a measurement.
{"title": "The residual resistivity of Ni3Al (L12) with a long-range order of 0.90", "composition, at.%": {"Al": 25.0, "Ni": 75.0}, "the perfect crystal": "Ni3Al (L12), Pm-3m (221)", "series": ["The residual resistivity of Ni3Al (L12) as it loses its order", "The residual resistivity of aluminides with a long-range order of about 0.9"], "method": "The Kubo–Greenwood formula, summed by our own script on the levels and velocities of plane-wave PAW DFT in VASP 6.6.1, in PBEsol, r²SCAN and LDA, all on structures that PBEsol relaxed at 400 eV on 2×2×2 k-points. Each method has one self-consistent run on each cell, on 8 other inequivalent k-points, at 400 eV, with a Gaussian smearing of 0.1 eV and the PBE PAW datasets Al and Ni. The moments are collinear and began parallel, but were free to turn over, and no other magnetic order was tried. Each spin's resistivity is fitted alone, and the two are combined in parallel, as if no spin flipped. PBEsol comes first, since r²SCAN tends to overestimate metals' moments. Since weak moments are easily lost, each run's charge first settled without spin, and moments of 0.4 μB on each Ni then had 20 steps of plain mixing, before Pulay's. The atoms' relaxation lacked that care, and may have had smaller moments or none. A periodic cell conducts perfectly by itself, so each one's conductivity, as a mean over directions, was summed with an added scattering rate η of 0.1 to 0.5 eV (a Lorentzian's half width), and fitted to 1/(ρ + aη) + cη. The result is the cells' mean ρ, and the extrapolation is our own. The atoms are at rest, so it leaves out phonons, as well as grain boundaries, surfaces, spin–orbit coupling and localisation beyond the cell.", "structures found by": "Three supercells of different shapes each had 52 Al and 156 Ni sites. In each, 4 random atoms of each element swapped places. The long-range order is 1 less the shares of each element's sites that hold the other, so that 0 is random. Each cell was shaken and relaxed on the learned potential PET-MAD, and PBEsol then relaxed its atoms and its cell. The disorder is frozen in, and wasn't annealed. We didn't calculate whether the crystal would hold so much, or would hold it in this form, so a real film may instead have other defects, clusters or a second phase.", "our tests": "We compared about 680 of our results with about 3 defects for each 100 sites, in PBEsol, with the dilute limit by another method and program, which they needn't match exactly. In hosts with ample carriers, about 530 defects with no spin gave a median of 0.99 times that limit, with four fifths between 0.78 and 1.22 times, and all between 0.3 and 2.5. Another 70 weak scatterers, whose limit is under 5 µΩ·cm, gave 0.8 to 2.3 times, and 34 that were run with spin 0.2 to 1.9. In semimetals and other hosts with few carriers, 46 gave 0.1 to 3.3 times. That leaves out the cases that we call unresolved and ten whose guests lay in another place, and no larger amount was compared. The functionals share these errors, so their spread is no bound on them.", "lab check": "This method narrowly passed its lab check on crystals. r²SCAN (or PBEsol, for three with moments) was off by a factor of 1.32 on average, where our limit for passing is 1.35, against the measured residual resistivities of 21 crystals with 2 to 26% of vacancies or solutes. It gave 0.6 to 1.3 times the measured value, but 3.5 times for one nitride whose perfect crystal is unstable. It put in the right order all ten pairs that differ only in amount, and whose measured values differ by over 20%. None had interstitials or exchanged atoms, and none was of NiAl, TiN, Ru, Mo, Rh or Ir.", "doubts": ["Its moments began parallel, and its electrons' spins never flip. Unaligned moments or spin–orbit coupling could raise the value. r²SCAN tends to overestimate metals' moments.", "Some of these results are doubtful; see the notes after them."], "results": {"PBEsol": {"the residual resistivity, in µΩ·cm": 49.3, "the same from each cell alone, µΩ·cm": [49.9, 47.7, 50.3], "the same from η of 0.2 to 0.6 eV, µΩ·cm": 58.6, "the same for each spin alone, along the starting moments and against them, as a mean over the cells with spin, µΩ·cm": [79, 130], "the same for the perfect crystal, which should give zero, µΩ·cm": 3.1, "the perfect crystal's for each spin alone, µΩ·cm": [5.5, 7.1], "states at the Fermi level, per eV and atom": 0.95, "the perfect crystal's states there": 0.9, "energy over the perfect crystal, eV per atom": 0.021, "mean and largest size of an atom's moment, μB": [0.16, 0.72], "each cell's net moment and the sum of its atoms' moments' sizes, μB": [[32.5, 33.2], [33.4, 33.9], [34.0, 34.6]]}, "r²SCAN": {"the residual resistivity, in µΩ·cm": 32.6, "the same from each cell alone, µΩ·cm": [31.0, 34.3, 32.5], "the same from η of 0.2 to 0.6 eV, µΩ·cm": 46.2, "the same for each spin alone, along the starting moments and against them, as a mean over the cells with spin, µΩ·cm": [40, 170], "the same for the perfect crystal, which should give zero, µΩ·cm": 2.1, "the perfect crystal's for each spin alone, µΩ·cm": [3.9, 4.8], "states at the Fermi level, per eV and atom": 0.64, "the perfect crystal's states there": 0.55, "energy over the perfect crystal, eV per atom": 0.023, "mean and largest size of an atom's moment, μB": [0.24, 0.9], "each cell's net moment and the sum of its atoms' moments' sizes, μB": [[47.5, 49.2], [48.2, 49.8], [48.1, 49.7]]}, "LDA": {"the residual resistivity, in µΩ·cm": 54.2, "the same from each cell alone, µΩ·cm": [53.3, 54.1, 55.3], "the same from η of 0.2 to 0.6 eV, µΩ·cm": 62.4, "the same for each spin alone, along the starting moments and against them, as a mean over the cells with spin, µΩ·cm": [95, 130], "the same for the perfect crystal, which should give zero, µΩ·cm": 4.2, "the perfect crystal's for each spin alone, µΩ·cm": [8.0, 8.7], "states at the Fermi level, per eV and atom": 1.1, "the perfect crystal's states there": 1.2, "energy over the perfect crystal, eV per atom": 0.022, "mean and largest size of an atom's moment, μB": [0.11, 0.61], "each cell's net moment and the sum of its atoms' moments' sizes, μB": [[22.3, 22.3], [24.0, 24.0], [25.3, 25.3]]}}, "the methods' range, as % of their mean": 48, "the relaxed cells, in PBEsol": {"density, g/cm³": 7.73, "the perfect crystal's density, g/cm³": 7.77, "swelling over the perfect crystal with as many sites, % by volume (unsure by 0.5 points or more)": 0.4, "the largest principal strain of any cell against the perfect crystal, at equal volumes, % (unsure by up to 2 points)": 1.3, "rms move of the atoms from their sites, Å": 0.06, "shortest and typical distance from an atom of the first element to the nearest of the second, Å": {"Al–Al": [2.6, 3.43], "Al–Ni": [2.37, 2.46], "Ni–Ni": [2.41, 2.46]}}, "the first cell": {"vectors, Å": [[0.0, -10.623, -7.085], [0.0, -7.081, 10.626], [-13.884, 0.0, 0.0]], "atoms, Å": [["Al", -10.42, -14.18, 0.0], ["Al", -10.46, -14.16, 3.54], ["Al", -10.42, -10.61, -3.55], ["Al", -10.45, -10.61, 0.0], ["Al", -10.43, -10.63, 3.54], ["Al", -10.42, -10.64, 7.08], ["Al", -10.41, -7.08, -3.55], ["Al", -10.42, -7.09, 0.0], ["Al", -10.37, -7.07, 3.54], ["Al", -10.42, -7.06, 7.09], ["Al", -10.39, -3.55, 0.0], ["Al", -10.36, -3.56, 3.54], ["Al", -10.45, -17.69, 3.53], ["Al", -6.94, -14.05, 0.11], ["Al", -6.94, -14.15, 3.54], ["Al", -6.94, -10.62, -3.56], ["Al", -6.94, -10.63, 0.0], ["Al", -6.94, -10.62, 3.56], ["Al", -6.95, -10.63, 7.09], ["Al", -6.94, -7.09, -3.55], ["Al", -6.94, -7.19, -0.1], ["Al", -6.94, -5.32, 1.75], ["Al", -6.94, -7.28, 3.55], ["Al", -6.94, -5.31, 5.35], ["Al", -6.94, -7.17, 7.18], ["Al", -6.94, -3.46, -0.1], ["Al", -6.94, -3.35, 3.54], ["Al", -6.94, -17.68, 3.52], ["Al", -3.46, -14.18, 0.0], ["Al", -3.42, -14.16, 3.54], ["Al", -3.46, -10.61, -3.55], ["Al", -3.43, -10.61, 0.0], ["Al", -3.45, -10.63, 3.53], ["Al", -3.47, -7.09, -3.55], ["Al", -3.46, -7.08, 0.0], ["Al", -3.51, -7.07, 3.54], ["Al", -3.46, -7.06, 7.09], ["Al", -3.5, -3.55, 0.01], ["Al", -3.53, -3.56, 3.54], ["Al", -3.43, -7.07, 10.61], ["Al", 0.0, -14.08, -0.11], ["Al", 0.0, -14.08, 3.62], ["Al", 0.0, -10.64, -3.56], ["Al", 0.0, -10.69, -0.08], ["Al", 0.0, -8.84, 1.9], ["Al", -13.88, -10.6, 7.09], ["Al", 0.0, -7.0, -0.05], ["Al", -0.01, -7.18, 6.98], ["Al", 0.0, -15.94, 1.76], ["Al", 0.0, -3.56, 0.01], ["Al", 0.0, -3.56, 3.54], ["Al", 0.0, -0.1, 0.1], ["Ni", -10.44, -12.39, 1.78], ["Ni", -8.71, -14.15, 1.79], ["Ni", -8.71, -12.37, 0.02], ["Ni", -10.43, -12.4, 5.32], ["Ni", -8.69, -14.16, 5.3], ["Ni", -8.7, -12.39, 3.55], ["Ni", -10.43, -8.84, -1.77], ["Ni", -8.7, -10.61, -1.77], ["Ni", -8.69, -8.85, -3.55], ["Ni", -10.45, -8.85, 1.77], ["Ni", -8.71, -10.62, 1.78], ["Ni", -8.7, -8.87, 0.0], ["Ni", -10.41, -8.85, 5.32], ["Ni", -8.69, -10.64, 5.32], ["Ni", -8.71, -8.88, 3.54], ["Ni", -10.43, -8.85, 8.85], ["Ni", -8.69, -3.55, -1.78], ["Ni", -8.7, -8.86, 7.09], ["Ni", -10.41, -5.32, -1.77], ["Ni", -8.69, -7.09, -1.79], ["Ni", -8.69, -12.4, 7.07], ["Ni", -10.35, -5.32, 1.77], ["Ni", -8.63, -7.11, 1.76], ["Ni", -8.62, -5.32, -0.03], ["Ni", -10.36, -5.32, 5.31], ["Ni", -8.63, -7.1, 5.34], ["Ni", -8.55, -5.32, 3.55], ["Ni", -10.47, -15.93, 1.77], ["Ni", -8.71, -7.07, 8.86], ["Ni", -8.64, -5.3, 7.11], ["Ni", -10.41, -1.77, 1.76], ["Ni", -8.62, -3.53, 1.75], ["Ni", -8.69, -1.75, -0.02], ["Ni", -10.41, -12.39, -1.77], ["Ni", -8.63, -14.14, -1.75], ["Ni", -8.7, -12.36, -3.55], ["Ni", -10.44, -8.84, -5.31], ["Ni", -8.7, -10.6, -5.33], ["Ni", -8.71, -15.92, 3.54], ["Ni", -6.94, -12.36, 1.81], ["Ni", -5.17, -14.15, 1.79], ["Ni", -5.18, -12.37, 0.02], ["Ni", -6.94, -12.39, 5.31], ["Ni", -5.19, -14.16, 5.3], ["Ni", -5.18, -12.39, 3.55], ["Ni", -6.94, -8.89, -1.8], ["Ni", -5.18, -10.61, -1.77], ["Ni", -5.19, -8.85, -3.56], ["Ni", -6.94, -8.91, 1.75], ["Ni", -5.17, -10.62, 1.77], ["Ni", -5.18, -8.87, -0.01], ["Ni", -6.94, -8.91, 5.35], ["Ni", -5.17, -10.63, 5.34], ["Ni", -5.17, -8.89, 3.54], ["Ni", -6.94, -8.85, 8.85], ["Ni", -5.17, -3.55, -1.8], ["Ni", -5.17, -8.88, 7.09], ["Ni", -6.94, -5.32, -1.8], ["Ni", -5.19, -7.09, -1.79], ["Ni", -5.18, -12.38, 7.08], ["Ni", -5.25, -7.11, 1.76], ["Ni", -5.25, -5.32, -0.02], ["Ni", -5.25, -7.1, 5.34], ["Ni", -5.33, -5.32, 3.55], ["Ni", -6.94, -15.92, 1.8], ["Ni", -5.17, -7.07, 8.86], ["Ni", -5.24, -5.3, 7.12], ["Ni", -6.94, -1.71, 1.73], ["Ni", -5.26, -3.53, 1.75], ["Ni", -5.18, -1.75, -0.01], ["Ni", -6.94, -12.34, -1.74], ["Ni", -5.25, -14.14, -1.75], ["Ni", -5.18, -12.36, -3.55], ["Ni", -6.94, -8.85, -5.33], ["Ni", -5.18, -10.61, -5.33], ["Ni", -5.18, -15.92, 3.54], ["Ni", -3.44, -12.39, 1.78], ["Ni", -1.67, -14.15, 1.76], ["Ni", -1.74, -12.39, -0.02], ["Ni", -3.45, -12.38, 5.33], ["Ni", -1.72, -14.16, 5.35], ["Ni", -1.71, -12.36, 3.55], ["Ni", -3.45, -8.84, -1.78], ["Ni", -1.73, -10.62, -1.79], ["Ni", -1.72, -8.83, -3.54], ["Ni", -3.43, -8.85, 1.76], ["Ni", -1.69, -10.63, 1.78], ["Ni", -1.65, -8.84, 0.0], ["Ni", -3.48, -8.87, 5.34], ["Ni", -1.74, -10.62, 5.32], ["Ni", -1.74, -8.84, 3.58], ["Ni", -3.45, -10.64, 7.08], ["Ni", -3.45, -8.87, 8.84], ["Ni", -1.76, -3.55, -1.79], ["Ni", -1.76, -8.88, 7.08], ["Ni", -3.47, -5.3, -1.79], ["Ni", -1.72, -7.07, -1.79], ["Ni", -1.74, -5.3, -3.53], ["Ni", -3.54, -5.32, 1.77], ["Ni", -1.71, -7.06, 1.79], ["Ni", -1.76, -5.3, 0.01], ["Ni", -3.53, -5.31, 5.31], ["Ni", -1.75, -7.07, 5.28], ["Ni", -1.75, -5.33, 3.54], ["Ni", -3.41, -15.93, 1.77], ["Ni", -1.68, -7.1, 8.85], ["Ni", -1.69, -5.31, 7.06], ["Ni", -3.48, -1.77, 1.77], ["Ni", -1.77, -3.56, 1.78], ["Ni", -1.75, -1.8, 0.01], ["Ni", -3.47, -12.39, -1.77], ["Ni", -1.77, -3.55, 5.29], ["Ni", -1.76, -12.41, -3.55], ["Ni", -3.45, -8.84, -5.32], ["Ni", -1.74, -10.64, -5.3], ["Ni", -1.66, -15.93, 3.55], ["Ni", 0.0, -12.36, 1.78], ["Ni", -12.22, -14.15, 1.76], ["Ni", -12.14, -12.39, -0.02], ["Ni", 0.0, -12.37, 5.36], ["Ni", -12.17, -14.16, 5.35], ["Ni", -12.18, -12.36, 3.55], ["Ni", 0.0, -8.83, -1.81], ["Ni", -12.15, -10.62, -1.79], ["Ni", -12.17, -8.83, -3.54], ["Ni", -12.2, -10.63, 1.78], ["Ni", -12.23, -8.84, 0.0], ["Ni", -0.01, -10.65, 3.59], ["Ni", 0.0, -8.87, 5.26], ["Ni", -12.17, -10.62, 5.31], ["Ni", -12.15, -8.84, 3.58], ["Ni", 0.0, -8.89, 8.86], ["Ni", -12.14, -3.55, -1.77], ["Ni", -12.14, -8.86, 7.08], ["Ni", -0.01, -7.06, -3.54], ["Ni", 0.0, -5.3, -1.8], ["Ni", -12.17, -7.07, -1.79], ["Ni", -12.17, -5.32, -3.53], ["Ni", 0.0, -5.32, 1.8], ["Ni", -12.17, -7.06, 1.79], ["Ni", -12.13, -5.31, 0.01], ["Ni", 0.0, -7.05, 3.58], ["Ni", 0.0, -5.32, 5.28], ["Ni", -12.14, -7.07, 5.28], ["Ni", -12.13, -5.33, 3.54], ["Ni", -12.22, -7.1, 8.85], ["Ni", -12.2, -5.32, 7.06], ["Ni", 0.0, -1.82, 1.8], ["Ni", -12.12, -3.56, 1.78], ["Ni", -12.14, -1.8, 0.01], ["Ni", -13.88, -12.4, -1.83], ["Ni", -12.12, -3.55, 5.29], ["Ni", -12.12, -12.41, -3.55], ["Ni", 0.0, -8.84, -5.27], ["Ni", -12.15, -10.63, -5.3], ["Ni", -12.22, -15.93, 3.55]]}, "notes_on_the_results": {"doubts": ["In r²SCAN a higher range of η moves the value by over 20%.", "The methods differ by over 30%.", "Any ferromagnetism of this crystal is weak, depends on the functional, and may not be the real crystal's."]}, "run_times": ["relaxations with the learned potential PET-MAD, and not DFT, 4 runs (208 atoms): 22 to 41 s each on 4 vCPUs (AMD EPYC, Intel Xeon).", "PBEsol test for moments, in VASP, 4 runs (208 atoms): 2,523 to 4,586 s each on 32 vCPUs (AMD EPYC).", "PBEsol relaxation, in VASP, 4 runs (208 atoms): 1,809 to 9,245 s each on 32 vCPUs (AMD EPYC, Intel Xeon).", "r²SCAN single point with optical matrix elements, in VASP, 6 runs (208 atoms): 7,464 to 15,632 s each on 32 vCPUs (AMD EPYC, Intel Xeon).", "PBEsol single point with optical matrix elements, in VASP, 6 runs (208 atoms): 6,521 to 15,015 s each on 32 vCPUs (AMD EPYC, Intel Xeon).", "LDA single point with optical matrix elements, in VASP, 6 runs (208 atoms): 4,674 to 9,193 s each on 32 vCPUs (AMD EPYC, Intel Xeon)."]}